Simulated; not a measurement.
{"formula": "PdSn3", "space_group": "Cmce", "property": "vacancy", "of": {"defect": "Pd vacancy", "charge": 0}, "method": {"name": "r²SCAN supercell, relaxed in a fixed cell", "program": "dft", "known_error": "In 25 pure metals the vacancy's energy was 0.3 eV from the measured one on average and up to 1.1 eV off; no alloy or metallic compound was checked, and of magnetic compounds only two oxides, whose O vacancies were 0.3 and 0.9 eV too high."}, "notes": ["It is in a supercell of 64 atoms that repeats every 11.3 Å.", "In the compound the chemical potential of Pd is at most its element's, and wherever it is lower, the vacancy costs less by as much.", "The values leave out spin–orbit coupling.", "The remaining notes are on the crystal's structure and ground state.", "r²SCAN puts grey tin, the reference for Sn, about 0.1 eV per atom too far below white tin, the metal (against the real difference in Mehl et al., arXiv:2010.07168). So a metal's formation energy can be about 0.1 eV too high for each Sn atom, as our fit to measured intermetallics also finds, with a wide scatter. That changes its energy above the hull only where elemental Sn is a competing phase."], "values": {"formation_energy_with_its_atom_put_in_its_element_eV": 1.57, "the_same_with_no_atom_moved_eV": 1.75, "element_as": "fcc Pd (space group Fm-3m, ferromagnetic in r²SCAN, unlike the real metal; the moments lower that metal by about 10 meV per Pd atom)", "change_of_net_moment_muB": 0.0}, "structure": {"cell": {"a": 17.357, "b": 6.486, "c": 6.527}, "sites": [["Pd", "8d", 0.0854, 0, 0], ["Sn", "8f", 0, 0.161, 0.3385], ["Sn", "16g", 0.1681, 0.1694, 0.6719]], "relaxed_in": "r²SCAN", "starting_structure": "a measured one from the Crystallography Open Database"}, "ground_state": {"method": "r²SCAN", "program": "dft", "energy_above_hull_meV_per_atom": 50, "magnetic_order": "none"}, "notes_on_the_results": {"notes": ["Relaxing moves the nearest atoms: 8 Sn by 0.02 to 0.15 Å inwards; 1 Pd by 0.04 Å inwards.", "A learned potential (PET-OMat) gave DFT its first guess, and found no other low minimum by pushing the atoms around this vacancy."]}, "run_times": {"this_property": ["The learned potential PET-OMat, relaxations of a supercell with a vacancy (63 atoms, 1 defect position): 27 s on 16 vCPUs (Intel Xeon).", "r²SCAN relaxation in a fixed cell, 2 runs (12 k-points, 4 steps): 47 s (63 atoms) and 53 s (64 atoms) on 16 vCPUs (AMD EPYC).", "r²SCAN single point, 4 runs (63 atoms): from 27 s (12 k-points) to 2.7 min (100 k-points) on 16 vCPUs (AMD EPYC), summing to 5.6 min.", "r²SCAN single point, 2 runs (16 atoms): 20 s (48 k-points) and 71 s (400 k-points) on 4 vCPUs.", "Together these used 2.1 vCPU-hours.", "Its runs, timed or not, include those on the perfect crystal, but not any shared ones behind its element's energy."]}}